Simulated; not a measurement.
{"formula": "BeO", "space_group": "F-43m", "property": "effective masses", "method": {"name": "r²SCAN without spin–orbit coupling or phonons, as the bare bands' conductivity masses, averaged over each edge's carriers at 300 K", "program": "The DFT code and BoltzTraP2 26.3.1", "known_error": "In our tests against HSE06 with spin–orbit coupling, r²SCAN's mean masses were 8% off for the electrons of 12 semiconductors and 13% off for the holes of nine, which were mostly too light."}, "notes": ["The distance to the next band is the least at one k-point, among the states within 0.1 eV of the edge.", "The remaining notes are on the crystal's structure and ground state.", "The gap in r²SCAN is typically 20 to 30% too narrow, by our tests."], "caution": "The crystal's structure or ground state is in some doubt; see the notes after the results.", "values": {"electron_mass_mₑ": 0.48, "electron_density_of_states_mass_mₑ": 1.0, "effective_density_of_conduction_states_at_300_K_per_cm3": 2.6e+19, "conduction_bottom_at": "X", "distance_to_the_next_conduction_band_eV": "over 5", "hole_mass_mₑ": 1.5, "hole_density_of_states_mass_mₑ": 5.1, "effective_density_of_valence_states_at_300_K_per_cm3": 2.9e+20, "valence_top_at": "Γ", "distance_to_the_next_valence_band_eV": 0.0}, "structure": {"cell": {"a": 3.796}, "sites": [["Be", "4a", 0, 0, 0], ["O", "4c", 0.25, 0.25, 0.25]], "relaxed_in": "r²SCAN", "starting_structure": "a calculated one from the Alexandria database"}, "ground_state": {"method": "r²SCAN", "program": "dft", "energy_above_hull_meV_per_atom": 7, "magnetic_order": "none"}, "notes_on_the_results": {"notes": ["Electrons, whose edge lies at X: 0.48 mₑ in all directions. Their density-of-states mass, with all bands and valleys, is 1.02 mₑ. At the edge's own wavevector, the next band lies 8.57 eV higher. Among the states within 0.1 eV of the edge, that vertical distance falls to about 8.50 eV.", "Three bands meet at the valence top.", "The remaining notes are on the crystal's structure and ground state.", "The crystal lies 7 meV per atom above another structure of this formula, a measured one (COD 9008861) in space group P6_3mc."]}, "run_times": {"this_property": ["r²SCAN single point with band energies, 6 runs (2 atoms, 9×9×9 k-mesh): from 3 s (bands at 42 k-points) to 5 s (bands at 320 k-points) on 4 vCPUs (AMD EPYC), summing to 26 s.", "BoltzTraP2, band interpolation and Boltzmann transport (2 atoms, 4 bands, 527 irreducible k-points): 1.9 min on 4 vCPUs (Intel Xeon).", "Together these used 9.3 vCPU-minutes."]}}